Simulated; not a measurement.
{"material": "amorphous Ge₄₁S₅₉", "family": "selector and phase-change alloys", "design": {"base": "Ge", "second": "S", "second_percent": 59, "third": null, "third_percent": 0, "fourth": null, "fourth_percent": 0}, "nominal_atomic_percent": {"Ge": 41.0, "S": 59.0}, "method": "One cell of this glass, which learned potentials quenched from the melt and DFT then relaxed. One cell's values scatter about the glass's. The melts were cooled under a load, which was chosen to bring six trial glasses near their measured densities. So fast a quench leaves more disorder than a real glass has, and the composition may really crystallise or unmix. VASP then calculated the cells in r²SCAN+rVV10 at one k-point, without spin. A cell counts as relaxed if no force is over 0.15 eV/Å. A learned potential proposes how the ions follow a strain or a field, and directions in which it slides are pinned. That can leave one cell's modulus a fifth too high. The moduli are Voigt's averages, an upper bound. Neighbours are counted within 0.4 Å of the sum of their covalent radii but not across four-membered rings, and their means are over the atoms. The mean bond length averages each kind of bond's median. The formation energy is from the elements' crystals and molecules, whose runs had their own cutoff and k-meshes, with no correction. The electrons' responses are plain r²SCAN's. The spectrum is of independent electrons on a finer mesh, with the empty bands raised by HSE06's shift. Tauc's line is fitted where α is 100,000 to 400,000 per cm. The index is at 1550 nm, from that spectrum alone. The index leaves out the defects' absorption, below the Tauc gap or under 0.25 eV in r²SCAN. A nearly gapless cell's index can be a fifth from the others'.", "check_against_measurements": {"summary": "Against measurements on chalcogenide films and glasses, this method's mean error, and its root-mean-square error in a change, were: density 3% low and 4% (32 cases, and 1 with no value); Young's modulus 14% low and 20% (32 cases); index 7% high and 11% (18 cases); dielectric constant κ 4% high and 24% (8 cases, and 2 with no value); Tauc gap 22% low and 29% (27 cases). Over amorphous materials of all sorts, they were 1% high and 2% for 50 bond lengths, and 1% high and 13% for 53 coordination numbers. Between like materials the Tauc gap did no better than predicting no change. There were too few cases to judge dielectric constant κ. No formation energy or thermal conductivity was compared.", "properties": {"density": {"bar": "met", "least_change_taken_as_resolved": "10%"}, "Young's modulus": {"bar": "missed, with an error in a change of 20%, against a bar of 13% and 44% for predicting no change", "least_change_taken_as_resolved": "22%"}, "refractive index": {"bar": "missed, with an error in a change of 11%, against a bar of 3.5% and 22% for predicting no change", "least_change_taken_as_resolved": "13%"}, "mean bond length": {"bar": "missed, with an error in a change of 2.7% among films, against a bar of 2% and 22% for predicting no change", "least_change_taken_as_resolved": "4%"}, "mean coordination number": {"bar": "missed, with an error in a change of 13% (15% among films), against a bar of 10% and 69% for predicting no change", "least_change_taken_as_resolved": "17%"}}, "failed": {"Tauc gap, between like materials": "an error in a change of 29%, against a bar of 9% and 24% for predicting no change"}}, "atoms_in_the_cell": {"Ge": 41, "S": 59}, "density_g_per_cm3": 3.301, "youngs_modulus_gpa": 27.446, "mean_coordination": 2.8, "mean_bond_length_angstrom": 2.289, "formation_energy_ev_per_atom": -0.224, "static_dielectric_constant": 13.013, "refractive_index": 2.578, "tauc_gap_ev": 1.648, "bulk_modulus_gpa": 18.354, "shear_modulus_gpa": 10.972, "electronic_dielectric_constant": 6.907, "hse06_gap_between_levels_at_gamma_ev": 1.086, "failures": [], "structure_from_the_learned_potential": {"cubic_cell_side_angstrom": 13.359, "positions_angstrom": {"Ge": [[9.266, 1.849, 5.74], [0.372, 8.484, 1.514], [6.129, 8.076, 8.521], [5.87, 2.361, 7.479], [6.413, 6.534, 2.686], [4.355, 7.589, 13.294], [8.071, 11.411, 0.626], [13.277, 7.474, 8.334], [9.563, 6.183, 1.338], [13.207, 4.517, 7.676], [8.629, 9.014, 3.055], [3.124, 12.538, 4.767], [0.844, 10.079, 4.533], [5.7, 2.57, 10.0], [3.02, 6.62, 8.994], [11.001, 11.639, 4.657], [11.574, 11.891, 11.21], [1.996, 2.019, 12.85], [8.892, 0.383, 9.943], [9.216, 9.487, 6.976], [4.153, 13.073, 8.158], [8.896, 6.12, 10.459], [2.06, 10.881, 0.136], [8.562, 3.891, 1.315], [11.942, 6.981, 5.845], [8.723, 5.833, 4.921], [2.262, 2.355, 6.362], [2.443, 4.295, 0.416], [7.62, 3.196, 12.352], [3.489, 0.191, 11.914], [11.68, 1.89, 11.846], [11.12, 12.282, 7.892], [5.451, 5.519, 10.398], [5.306, 10.037, 0.976], [10.275, 8.854, 12.281], [5.82, 0.309, 12.992], [13.265, 4.746, 11.834], [9.286, 0.754, 2.664], [3.443, 9.922, 6.941], [2.554, 5.48, 3.484], [2.5, 1.95, 2.897]], "S": [[3.608, 1.275, 9.735], [1.92, 11.963, 11.522], [11.398, 3.764, 12.932], [10.131, 2.814, 2.576], [1.873, 8.541, 3.427], [0.746, 2.524, 7.982], [7.747, 3.267, 6.713], [4.14, 3.477, 6.327], [7.063, 4.444, 3.019], [5.532, 2.591, 13.151], [12.163, 9.756, 11.403], [1.068, 2.577, 4.5], [12.016, 9.707, 4.28], [2.199, 8.631, 13.162], [8.553, 0.273, 0.592], [0.138, 10.845, 1.151], [10.371, 6.746, 3.361], [7.145, 5.541, 12.071], [1.228, 12.151, 3.777], [8.71, 8.444, 10.81], [10.998, 10.084, 8.132], [1.092, 1.131, 1.379], [5.856, 0.16, 6.868], [1.22, 9.936, 6.758], [9.368, 11.82, 10.926], [9.725, 7.323, 6.757], [8.938, 10.933, 5.268], [7.033, 7.606, 4.553], [5.039, 8.006, 10.443], [9.975, 10.211, 0.722], [4.446, 10.802, 5.144], [3.411, 5.59, 12.281], [10.248, 2.128, 10.123], [6.948, 10.954, 2.513], [9.052, 13.212, 7.754], [7.829, 0.647, 4.294], [12.103, 12.966, 6.052], [6.625, 10.73, 12.494], [3.782, 3.672, 2.246], [11.607, 4.65, 6.173], [7.2, 9.939, 7.899], [7.201, 6.147, 8.565], [1.56, 8.204, 9.698], [3.976, 10.978, 8.859], [11.955, 13.308, 12.902], [6.711, 0.441, 10.446], [0.466, 2.423, 11.151], [11.026, 6.914, 13.124], [3.766, 11.811, 1.214], [12.608, 12.8, 9.444], [12.381, 5.369, 9.592], [1.387, 6.005, 7.025], [7.701, 7.624, 1.16], [1.013, 5.409, 1.714], [2.314, 0.025, 6.802], [11.053, 12.735, 2.753], [4.219, 0.762, 3.715], [4.301, 7.842, 7.029], [4.274, 6.938, 2.305]]}}, "structure_relaxed_by_dft": {"cubic_cell_side_angstrom": 13.48, "positions_angstrom": {"Ge": [[9.305, 1.973, 5.515], [0.242, 8.478, 1.748], [6.157, 8.172, 8.617], [6.007, 2.402, 7.46], [6.443, 6.674, 2.704], [4.234, 7.617, 13.426], [8.175, 11.454, 0.608], [13.408, 7.505, 8.304], [9.574, 6.215, 1.333], [13.452, 4.668, 7.6], [8.718, 9.123, 3.075], [3.128, 12.738, 4.757], [0.841, 10.287, 4.616], [5.819, 2.594, 9.971], [2.963, 6.737, 8.894], [11.036, 11.781, 4.761], [11.745, 11.878, 11.339], [2.293, 1.929, 12.949], [9.117, 0.356, 10.157], [9.297, 9.596, 7.059], [4.247, 13.306, 8.189], [8.831, 6.148, 10.537], [1.892, 10.788, 0.112], [8.515, 3.913, 1.332], [12.159, 7.209, 5.897], [8.808, 5.983, 4.921], [2.357, 2.424, 6.407], [2.003, 4.413, 0.378], [7.606, 3.287, 12.376], [3.48, 13.19, 12.305], [11.953, 1.744, 12.156], [11.248, 12.388, 8.014], [5.277, 5.631, 10.568], [5.35, 10.128, 0.97], [10.362, 8.822, 12.361], [5.994, 0.254, 12.825], [13.329, 4.568, 12.382], [9.237, 0.697, 2.671], [3.509, 10.13, 6.959], [2.764, 5.461, 3.591], [2.529, 2.04, 2.869]], "S": [[3.8, 1.34, 9.759], [1.966, 11.604, 11.53], [11.67, 3.38, 0.11], [9.947, 2.835, 2.835], [1.808, 8.658, 3.593], [0.866, 2.685, 8.036], [7.851, 3.344, 6.675], [4.262, 3.53, 6.365], [7.027, 4.573, 3.035], [5.604, 2.499, 13.22], [12.286, 9.717, 11.528], [1.167, 2.681, 4.548], [12.114, 9.876, 4.388], [2.019, 8.543, 13.479], [8.626, 0.249, 0.552], [0.046, 10.892, 1.243], [10.44, 6.832, 3.311], [7.054, 5.625, 12.185], [1.24, 12.311, 3.742], [8.803, 8.502, 10.854], [11.092, 10.178, 8.224], [1.179, 1.156, 1.379], [5.952, 0.209, 6.866], [1.277, 10.213, 6.828], [9.516, 11.876, 11.115], [9.838, 7.455, 6.751], [8.981, 11.111, 5.412], [7.11, 7.762, 4.559], [5.041, 8.138, 10.523], [10.054, 10.19, 0.698], [4.477, 11.007, 5.135], [3.375, 5.656, 12.465], [10.459, 2.094, 10.479], [7.053, 11.036, 2.518], [9.245, 13.395, 7.967], [7.788, 0.591, 4.305], [12.189, 13.095, 6.134], [6.709, 10.754, 12.607], [3.707, 3.746, 2.068], [11.858, 4.845, 6.078], [7.273, 10.019, 7.988], [7.207, 6.237, 8.594], [1.553, 8.388, 9.613], [4.064, 11.194, 8.866], [12.247, 13.212, 13.064], [6.884, 0.444, 10.458], [0.486, 2.44, 11.357], [11.026, 6.823, 13.16], [3.66, 11.926, 0.996], [12.764, 12.824, 9.576], [12.845, 5.546, 9.54], [1.5, 6.182, 6.877], [7.75, 7.733, 1.18], [1.06, 5.709, 2.075], [2.387, 0.115, 6.82], [10.983, 12.772, 2.793], [4.244, 0.815, 3.679], [4.362, 8.023, 7.066], [4.311, 7.093, 2.349]]}}, "run_times": ["melt and quench on a learned NEP in LAMMPS, and an anneal on PET-MAD-S 1.6, 6 runs (100 atoms): 898 to 923 s each on 4 vCPUs (AMD EPYC).", "r²SCAN+rVV10 relaxation in VASP, 6 runs (100 atoms): 330 to 1,461 s each on 16 vCPUs (AMD EPYC, Intel Xeon).", "r²SCAN response to a field in VASP, 4 runs (100 atoms): 911 to 4,341 s each on 16 vCPUs (AMD EPYC, Intel Xeon).", "r²SCAN+rVV10 force constants in VASP, 4 runs (100 atoms): 446 to 691 s each on 16 vCPUs (AMD EPYC, Intel Xeon).", "r²SCAN+rVV10 elastic constants in VASP, 6 runs (100 atoms): 652 to 1,124 s each on 16 vCPUs (AMD EPYC, Intel Xeon).", "HSE06 levels in VASP, 4 runs (100 atoms): 106 to 166 s each on 16 vCPUs (AMD EPYC, Intel Xeon).", "r²SCAN optical spectrum in VASP, 4 runs (100 atoms): 377 to 471 s each on 16 vCPUs (Intel Xeon)."]}